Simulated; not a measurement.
{"formula": "ZnGa2Cl6", "space_group": "C2/c", "property": "relaxed structure and formation energy", "method": {"name": "r²SCAN+rVV10", "program": "dft", "known_error": "On crystals of molecules or chains in our tests, it missed measured formation enthalpies by 0.07 eV per atom and volumes by 3% on average. Its competing phases and elements may have used any of our builds. Put on one zero, their energies agreed within 0.13 meV per atom in nine of ten, but about one magnetic run in fifty ended in another state."}, "notes": ["The hull is built from a list of measured and predicted phases of these elements, in the same method. Most of those were relaxed by a learned potential and then loosely by DFT, which in a few left the potential's cell as it was.", "A label such as Cl1 counts that element's sites, in the structure's order.", "The formation energy is relative to hcp Zn, α-Ga and Cl₂ molecules.", "Our list of phases has no other structure of this formula, so none was compared.", "The gap of a halide in r²SCAN+rVV10 is typically 25 to 35% too narrow, by our tests."], "caution": "Some of these results are doubtful; see the notes after them.", "values": {"formation_energy_eV_per_atom": -1.277, "energy_above_hull_meV_per_atom": 36, "cohesive_energy_eV_per_atom": 3.01, "band_gap_eV": 3.92, "gap_is_direct": true, "least_direct_gap_eV": 3.92, "density_g_per_cm3": 2.96, "volume_Å3_per_atom": 26.05, "magnetic_order": "none", "dimensions_of_bonding": 1, "is_polar": false, "nearest_neighbours_Å": {"Ga–Cl": 2.15, "Zn–Cl": 2.29}, "neighbours": {"Zn": "4 Cl (2 at 2.29 and 2 at 2.30 Å) [ZnCl₄ tetrahedron, angles 95 to 129°]", "Ga": "3 Cl (1 at 2.15, 1 at 2.31 and 1 at 2.33 Å) and 1 Ga at 2.41 Å [GaCl₃, with angles of 99, 102 and 108°]", "Cl1": "2 Zn at 2.29 and 2.30 Å (85° apart)", "Cl2": "2 Ga at 2.31 and 2.33 Å (102° apart)", "Cl3": "1 Ga at 2.15 Å"}, "shortest_distances_of_other_pairs_Å": {"Zn–Zn": 3.1}, "lowest_mixture_of_other_formulas": [{"formula": "GaCl2", "space_group": "C2/m", "share_of_atoms": 0.667, "formation_energy_eV_per_atom": -1.258, "structure_is_by_analogy": true}, {"formula": "ZnCl2", "space_group": "P4_2/nmc", "share_of_atoms": 0.333, "formation_energy_eV_per_atom": -1.424, "structure_is_from": "the Materials Project"}], "energy_above_that_mixture_meV_per_atom": 36}, "structure": {"cell": {"a": 13.966, "b": 11.16, "c": 6.182, "beta": 103.27}, "sites": [["Zn", "4e", 0, 0.0096, 0.25], ["Ga", "8f", 0.0876, 0.4169, 0.2662], ["Cl", "8f", 0.0944, 0.0984, 0.5603], ["Cl", "8f", 0.1674, 0.4247, 0.6368], ["Cl", "8f", 0.1441, 0.2657, 0.1201]], "relaxed_in": "r²SCAN+rVV10", "before_relaxation": {"source": "a calculated one from the Alexandria database", "space_group": "C2/c", "cell": {"a": 14.811, "b": 13.589, "c": 6.25, "beta": 98.73}, "sites": [["Zn", "4e", 0, 0.001, 0.25], ["Ga", "8f", 0.0834, 0.4134, 0.2774], ["Cl", "8f", 0.0827, 0.0885, 0.5315], ["Cl", "8f", 0.1418, 0.439, 0.6464], ["Cl", "8f", 0.1661, 0.2964, 0.1818]]}}, "notes_on_the_results": {"notes": ["DFT reaches this structure both by itself and after a learned potential has taken the relaxation's first steps. No distortion of lower symmetry was looked for, except any that an order of spins or orbitals brings, so the crystal may be unstable against one.", "The crystal's relaxation moved far from the starting structure.", "Through its 4 Cl, Zn shares edges with 2 Zn. Through its 3 Cl, Ga shares corners with 2 Ga (Ga–Cl–Ga 102°).", "The strongest bonds, judged by their lengths, form chains, and the shortest contact between those is Cl–Cl at 3.45 Å.", "The GaCl₂ in the mixture lies 30 meV per atom below a measured form, which is in space group Pnna (COD 2107309).", "No moments survive from a start with parallel spins.", "The band gap is direct, at the zone-boundary point k = (1, 0, 0). Here k is in the reciprocal axes of the conventional cell."]}, "run_times": {"relaxation_and_ground_state": ["The learned potential PET-MAD, first guess at the structure, which DFT may not use (18 atoms): 12 s on 4 vCPUs (AMD EPYC).", "r²SCAN+rVV10 single point, 2 runs (18 atoms, spin-polarised): 12 s (24 k-points) and 13 s (16 k-points) on 16 vCPUs (Intel Xeon).", "r²SCAN+rVV10 relaxation, 5 runs (18 atoms): from 6 s (18 k-points, 2 steps) to 26 s (24 k-points, 11 steps) on 16 vCPUs (Intel Xeon), summing to 67 s.", "r²SCAN+rVV10 single point with band energies, 3 runs (18 atoms, 24 k-points): from 8 s (bands at 9 k-points) to 22 s (bands at 77 k-points) on 16 vCPUs (Intel Xeon), summing to 40 s.", "Together these used 36 vCPU-minutes."]}}